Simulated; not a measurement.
{"formula": "La2Hf2O7", "space_group": "Fd-3m", "property": "point defect", "of": {"defect": "O vacancy", "site": ["O", "48f", 0.42, 0.125, 0.125]}, "method": {"name": "DD-RSH-CAM supercell at one k-point, with the atoms held where r²SCAN left them after a search in PBEsol, and corrected for its size", "program": "VASP 6.6.1, with our DFT code for the band gap and the permittivities, and pydefect 0.10.1 for the correction", "known_error": "Seven anion vacancies' levels were 0.2 eV from measured ones on average."}, "notes": ["The remaining notes are on the crystal's structure and ground state.", "The gap in r²SCAN is typically 20 to 30% too narrow, by our tests."], "caution": "Some of these results are doubtful; see the notes after them.", "values": {"host_band_gap_eV": 7.2, "stable_charges": null, "transition_levels": [{"charges": "+2/+1", "above_valence_band_eV": 4.55, "below_conduction_band_eV": 2.65}, {"charges": "+1/0", "above_valence_band_eV": 5.29, "below_conduction_band_eV": 1.92}, {"charges": "0/-2", "above_valence_band_eV": null, "below_conduction_band_eV": null}]}, "structure": {"origin_choice": 2, "cell": {"a": 10.773}, "sites": [["La", "16c", 0, 0, 0], ["Hf", "16d", 0.5, 0.5, 0.5], ["O", "8a", 0.125, 0.125, 0.125], ["O", "48f", 0.42, 0.125, 0.125]], "relaxed_in": "r²SCAN", "starting_structure": "a calculated one from the Materials Project"}, "ground_state": {"method": "r²SCAN", "program": "our DFT code", "energy_above_hull_meV_per_atom": 0, "magnetic_order": "none"}, "notes_on_the_results": {"notes": ["Charges from +2 to −4 were calculated, in a supercell of 88 atoms whose images lie 10.8 Å apart. There, at one mean-value k-point, away from Γ, VASP relaxed 17 defect structures with PBEsol, and then, with r²SCAN, the best at each charge that the defect held. A relaxation stops, often at its first step in the second functional, once it is predicted to gain under 4 meV more in the first or 8 meV in the second, and that gain is counted. One that runs out of steps may have up to 50 meV left. The size correction (after Kumagai and Oba) uses a static permittivity of 27. Of two sites it is on the one that is lowest at a charge of +2, by 1.58 eV in PBEsol. Its other charges were started only there, and on another site its levels may differ.", "VASP then ran DD-RSH-CAM on seven of the defect's structures and on the perfect cell, with the atoms held. Those are the states that were stable in r²SCAN or might become so, and the hybrid hasn't tested any other charge. The valence-band top is the perfect cell's highest level, moved by r²SCAN's step from its k-point to the true top, and the gap of 7.2 eV is DD-RSH-CAM's by our DFT code. These values leave out spin–orbit coupling, which narrows the ground state's gap by 0.06 eV. DD-RSH-CAM's share of exact exchange falls from 100% at short range to 23% at long range, which is the inverse of the crystal's electronic permittivity, and is half way between at 0.3 Å. Where a band edge is made of d levels whose shell isn't full, DD-RSH-CAM's gap can be far too wide: by 1 to 3 eV in the monoxides from MnO to NiO (Liu et al., 2020, J. Phys.: Condens. Matter 32, 015502). In our tests it is 0.7 eV too wide in TiO₂, whose shell is empty, and in LiCoO₂, whose cobalt has no moment, it is 6.5 eV where HSE06 gives 4.2.", "The study in r²SCAN has these doubts. At a charge of −2, but for the move of the conduction-band bottom to HSE06's, electrons are bound hardly more deeply than in the perfect crystal, if at all, and may lie on the host. So that charge isn't counted. A charge more negative than −2 would be unusual for this defect, and isn't counted. Whether a charge more negative than 0 is stable isn't known, since that turns on an energy that this method can't give. The hybrid ran only on its structures, so a level beside a charge of −2 and −3 isn't settled here either.", "As the Fermi level rises through the gap, the defect's charge seems to go from +2 to +1, then 0, then −2, then −4. (+2/+1) lies 4.55 eV above the valence-band top and 2.65 eV below the conduction-band bottom. (+1/0) lies 5.29 eV above the valence-band top and 1.92 eV below the conduction-band bottom. (0/−2) isn't settled, and came out 6.00 eV above the valence-band top and 1.20 eV below the conduction-band bottom. It takes more than one electron at once, but there the charge −1 lies 0.08 eV higher, so near that a negative U isn't shown. (−2/−4) isn't settled, and came out 6.17 eV above the valence-band top and 1.03 eV below the conduction-band bottom. It takes more than one electron at once, but there the charge −3 lies 0.01 eV higher, so near that a negative U isn't shown.", "Counting from the valence-band top, the study from r²SCAN's energies, in HSE06's gap of 6.0 eV, has (+2/+1) at 3.69 eV; (+1/0) at 4.41 eV; (0/−2) at 5.00 eV; (−2/−3) at 5.20 eV; (−3/−4) at 5.24 eV. That puts (+2/+1) 2.29 eV, (+1/0) 1.57 eV, (0/−2) 0.98 eV, (−2/−3) 0.78 eV and (−3/−4) 0.74 eV below HSE06's conduction-band bottom. Not all of that study's levels are settled.", "At a charge of +2, its 2 nearest Hf (at first 2.09 Å away) move about 0.25 Å outwards. At a charge of +1, with one unpaired electron and 53% of the atoms' spin on two Hf, its 2 nearest Hf (at first 2.09 Å away) move about 0.1 Å outwards. At a charge of 0, its 2 nearest Hf (at first 2.09 Å away) move by under 0.05 Å on average. At a charge of −2, its 2 nearest Hf (at first 2.09 Å away) move about 0.1 Å inwards. At a charge of −4, its 2 nearest Hf (at first 2.09 Å away) move about 0.25 Å inwards.", "Much of the conduction-band bottom lies on La, whose 4f levels r²SCAN misplaces, so the defect's levels are less sure than usual. At a charge of −4 the defect has more electrons than its kind usually holds. The extra electrons may be trapped on the host's atoms beside it, and no run shows whether they would be lower if trapped far away.", "The remaining notes are on the crystal's structure and ground state.", "Learned potentials relaxed some other structures of this formula and put them higher, and DFT didn't calculate them, so one may still be lower."]}, "run_times": {"this_property": ["Our DFT code, r²SCAN DFPT permittivity and Born charges with their ground state (22 atoms, 3×3×3 k-mesh, further k-points of its own for the field's response): 11 s on 16 vCPUs (AMD EPYC).", "Our DFT code, RPA@r²SCAN dielectric matrix at one q-point with its ground state (22 atoms, 1 k-point, 1,304 empty bands, 150 eV screening cutoff): 25 s on 16 vCPUs (AMD EPYC).", "Our DFT code, DD-RSH-CAM single point (22 atoms, 16 k-points): 41 s on 16 vCPUs (AMD EPYC).", "Our DFT code, DD-RSH-CAM's screened stand-in single point with band energies (22 atoms, 16 k-points, bands at 1 k-point): 65 s on 16 vCPUs (AMD EPYC).", "Our DFT code, HSE06 single point with band energies (22 atoms, 16 k-points, bands at 1 k-point): 55 s on 16 vCPUs (AMD EPYC).", "Our DFT code, r²SCAN single point with band energies (22 atoms, 4×4×4 k-mesh, bands at 4 k-points): 9 s on 4 vCPUs (AMD EPYC).", "Our DFT code, r²SCAN DFPT Γ-point phonons, permittivity and Born charges with their ground state (22 atoms, 3×3×3 k-mesh, further k-points of its own for the field's response): 45 s on 16 vCPUs (AMD EPYC).", "pydefect, finite-size charge corrections, 27 runs: 2 to 3 s each on 4 vCPUs (AMD EPYC), summing to 70 s.", "Its runs, timed or not, include those on the perfect crystal, and the semilocal search for the defect's structures."]}}